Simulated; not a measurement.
{"formula": "Sr6N2Te3", "space_group": "I4/mmm", "property": "refractive index and optical absorption", "method": {"name": "r²SCAN+rVV10 by independent particles, moved to HSE06's gap, without excitons, local fields, phonons or spin–orbit coupling", "program": "dft", "known_error": "In our tests on 54 crystals with direct gaps over 1.2 eV, it missed the refractive index measured below the gap by 3% on average, while Abbe numbers were about a quarter too high, and absorption near the edge was often only half the measured."}, "notes": ["If p, d or f levels of Te form a band edge, spin–orbit coupling mixes them, which can brighten a weak or forbidden transition, though not one that parity forbids.", "The onsets share the error of HSE06's gap. In our tests on 150 semiconductors to which it gave 1 to 4 eV, HSE06 missed the measured gap by 0.3 eV on average, and was up to about 1 eV too narrow in ionic ones.", "The remaining notes are on the crystal's structure and ground state.", "Without spin–orbit coupling, a narrow gap in r²SCAN+rVV10 of a compound of Sb, Te, Hg or Tl can be too wide as well as too narrow."], "caution": "Some of these results are doubtful; see the notes after them.", "structure": {"cell": {"a": 5.017, "c": 26.652}, "sites": [["Sr", "4e", 0, 0, 0.3079], ["Sr", "8g", 0, 0.5, 0.0852], ["N", "4e", 0, 0, 0.3957], ["Te", "2a", 0, 0, 0], ["Te", "4e", 0, 0, 0.179]], "relaxed_in": "r²SCAN+rVV10", "starting_structure": "a calculated one from the Alexandria database"}, "values": {"refractive_index_at_long_wavelengths": 2.37, "electronic_permittivity": 5.6, "refractive_index_at_589_nm": 2.61, "refractive_index_at_589_nm_by_polarisation": {"across c": 2.58, "along c": 2.66}, "birefringence_at_long_wavelengths": 0.112, "birefringence_at_589_nm": 0.082, "abbe_number": null, "onset_of_direct_absorption_at_1_per_μm_eV": 1.8, "onset_above_band_gap_eV": 0.17, "onset_of_direct_absorption_at_10_per_μm_eV": 3.08, "direct_absorption_at_589_nm_per_μm": 2.9, "efficiency_of_an_ideal_solar_cell_0.5_μm_thick_by_direct_absorption_percent": 23.8}, "ground_state": {"method": "r²SCAN+rVV10", "program": "dft", "energy_above_hull_meV_per_atom": 70, "magnetic_order": "none"}, "notes_on_the_results": {"notes": ["Every transition is moved up by 0.57 eV, which makes the least direct gap 1.63 eV, as in HSE06. That is also its band gap.", "The transition across r²SCAN+rVV10's least direct gap, at Γ, is forbidden or nearly so: its Kane energy 2|p|²/m is under 0.01 eV. The first transition at that point whose mean Kane energy is 1 eV or more lies 0.59 eV higher.", "The polarisations' onsets lie close together: their spread, from where one reaches 1 per μm to where all do, is 0.05 eV.", "Up to 9 eV, the mean ε₂, smoothed, has peaks of 7.4 at 5.5 eV and 8.1 at 6.6 eV.", "Light of 589 nm lies above the direct gap, so the index there is the real part of a complex one, which we haven't tested and which can change fast with the wavelength. The mean index rises by 0.0352 from 656 to 486 nm, for an Abbe number of 45.6, which doesn't count, since the crystal absorbs at or near those wavelengths.", "Sunlight (AM1.5G) offers 24.6 mA/cm² above the band gap of 1.63 eV, of which a film 500 nm thick on a mirror, with no reflection at its front, absorbs 19.5. With only the radiative loss of a perfect absorber with that gap, a film's efficiency would be 23.8%.", "The remaining notes are on the crystal's structure and ground state.", "The crystal lies 70 meV per atom above another structure of this formula, one built by analogy with a form of Ca₆N₂Te₃, in space group R-3c."]}, "run_times": {"this_property": ["HSE06 single point with band energies (11 atoms, 49 k-points, bands at 3 k-points): 35 s on 16 vCPUs (AMD EPYC).", "r²SCAN+rVV10 single point with independent-particle optics, 2 runs (11 atoms, 64 k-points): 35 s (1 k-point for the optics, 48 empty bands) and 3.3 min (89 empty bands) on 4 vCPUs (AMD EPYC).", "Together these used 25 vCPU-minutes."]}}